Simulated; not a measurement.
{"formula": "Cs2CuCl4", "space_group": "Pnma", "property": "the elastic constants, and the bulk, shear and Young's moduli, in a hybrid", "method": {"name": "small strains in a hybrid, starting from the crystal as relaxed in B3LYP", "program": "dft", "run_in": "B3LYP", "as_run": ["The DFT code strained the relaxed crystal in B3LYP. Its stresses aren't corrected for its coarse k-mesh, since we make no such correction for a magnetic insulator."], "in_general": "The crystal is strained slightly along each independent direction, in the hybrid that relaxed it and its own magnetic order. Each cell's atoms are relaxed on a coarse k-mesh, and r²SCAN's change of stress on a fine one corrects for that, except in a magnetic or correlated insulator, or where a strain nearly closes r²SCAN's gap. The moduli are Hill's means at 0 K. The DFT code relaxes the crystal and each strained cell's atoms, and gives the stresses. Our own scripts combine them and fit the constants."}, "notes": ["The DFT code strained the relaxed crystal in B3LYP. Its stresses aren't corrected for its coarse k-mesh, since we make no such correction for a magnetic insulator."], "caution": "Some of these results are doubtful; see the notes after them.", "values": {"bulk_modulus_in_GPa": null, "shear_modulus_in_GPa": null, "Young's_modulus_in_GPa": null}, "structure": {"cell": {"a": 10.143, "b": 7.921, "c": 12.797}, "sites": [["Cs", "4c", 0.0096, 0.25, 0.1792], ["Cs", "4c", 0.1372, 0.25, 0.5954], ["Cu", "4c", 0.2285, 0.25, 0.9156], ["Cl", "4c", 0.0093, 0.25, 0.8749], ["Cl", "4c", 0.3412, 0.25, 0.0709], ["Cl", "8d", 0.2153, 0.0118, 0.3595]], "relaxed_in": "B3LYP", "starting_structure": "a measured one from the Crystallography Open Database"}, "notes_on_the_results": {"notes": ["Stiffness: a strain of about 1% moves atoms by up to 0.25 Å, too far for the stresses to be taken as linear in it, so there are no reliable elastic constants. The crystal is very soft along that motion, or unstable. Atoms of the site Cl2 move furthest, one of them roughly along b, under the strain ε₁ = +1%, ε₄ = +1.5% (x along a and y in the plane of a and b).", "A linear fit to the stresses all the same gives, in GPa, C₁₁ = 15.2, C₁₂ = 6.1, C₁₃ = 8.5, C₂₂ = 16.8, C₂₃ = 6.0, C₃₃ = 13.4, C₄₄ = −9.7, C₅₅ = 3.9, C₆₆ = −0.7 (atoms relaxed under strains of about 1%, x along a and y in the plane of a and b). By those the crystal would be mechanically unstable. These numbers may be far off, and don't count as results."]}, "run_times": {"this_calculation": ["B3LYP relaxation in a fixed cell for the elastic constants, 7 runs (28 atoms, 12 k-points, spin-polarised): from 2.7 min (5 steps) to 5.0 min (7 steps) on 32 vCPUs, summing to 26 min."]}}